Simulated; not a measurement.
{"formula": "CaAg2Ge2", "space_group": "I4/mmm", "property": "dilute substitutional solute", "of": {"solute": "Ga"}, "method": {"name": "r²SCAN supercell, relaxed in a fixed cell and corrected for its strain", "program": "dft", "known_error": "In pure non-magnetic metals, plain r²SCAN missed 22 measured heats of solution by 0.13 eV on average and up to 0.5, 32 changes of volume by 0.6 Å³ and up to 3.8, with transition metals' the worst, and 18 bindings with a vacancy by 0.07 eV and up to 0.2, and all three heats at saturation were 0.3 to 0.7 eV too high; no compound was checked."}, "notes": ["One atom of Ga took the place of one of Ag or Ge or Ca in a supercell of 50 atoms that repeats every 9.7 Å, and the atoms were relaxed in the fixed cell. Each of three unlike sites was calculated."], "structure": {"cell": {"a": 4.323, "c": 10.895}, "sites": [["Ca", "2a", 0, 0, 0], ["Ag", "4d", 0, 0.5, 0.25], ["Ge", "4e", 0, 0, 0.3901]], "relaxed_in": "r²SCAN", "starting_structure": "a measured one from the Crystallography Open Database"}, "values": {"replaces": "Ag", "heat_of_solution_from_its_element_eV": -0.27, "chemical_potential_of_the_replaced_atom_for_that_heat_from_its_element_eV": 0.0, "heat_of_solution_at_saturation_eV": -0.06, "change_of_volume_Å3_per_solute_atom": 0.0}, "ground_state": {"method": "r²SCAN", "program": "dft", "energy_above_hull_meV_per_atom": 14, "magnetic_order": "none"}, "notes_on_the_results": {"notes": ["Its heat of solution on Ag is −0.27 eV, counted from α-Ga (space group Cmce), so dissolving it gives off heat. That is for the growth of the host that favours the solute most, with a chemical potential, counted from the element at 0 K, of 0.00 eV for Ag, in equilibrium with elemental Ag. The heat would be −0.07 eV on Ge and 1.95 eV on Ca, in the growth that favours each. So those differences needn't be site preferences. The Ga prefers the site of Ag to that of Ge by 0.29 eV where the host is grown poorest in Ag or Ca, and the site of Ag to that of Ge by 0.20 eV where it is poorest in Ge. At saturation the heat on Ag is −0.06 eV, with chemical potentials, counted from the elements at 0 K, of −0.21 eV for Ga and 0.00 eV for Ag, in equilibrium with elemental Ag, solid CaGe₂ from the Materials Project, solid CaGa₂Ge₃ (structure by analogy) and solid CaGaGe from the Materials Project. That heat depends on how stable solid CaGa₂Ge₃ really is, for which only a predicted structure was used. With little or no cost even then, it may dissolve far beyond the dilute limit, or form a compound that isn't listed.", "With the Ga on Ag, relaxing moves the nearest atoms: 4 Ge by 0.05 Å inwards; 4 Ag by 0.05 Å outwards. The Ga stays on the site, and as nearest neighbours has 4 Ge at 2.60 Å and 4 Ag at 3.10 Å. By the cell's stress and the host's bulk modulus, each atom of Ga would hardly change the crystal's volume, by 0.0 Å³. This state has no moments, and no run started with one on the solute.", "On Ge the Ga would change the volume by −0.2 Å³, and has 1 Ge at 2.40 Å and 4 Ag at 2.62 Å. On Ca it would change the volume by +1.2 Å³, and has 8 Ge at 3.28 Å and 8 Ag at 3.48 Å.", "No site between the atoms was calculated. Each cell was relaxed again after the Ga had been pushed 0.3 Å off its place, so that no symmetry could hold it. That gained no more than 0.02 eV. A lower form may still have been missed. Zero-point motion and the entropy of vibrations are left out."]}, "run_times": {"this_property": ["Choice of a supercell: 3 s on 16 vCPUs (AMD EPYC).", "r²SCAN single point (5 atoms, 1,440 k-points): 89 s on 4 vCPUs (Intel Xeon 6975P-C).", "r²SCAN single point, 8 runs: from 20 s (5 atoms, 1,440 k-points) to 4.0 min (50 atoms, 144 k-points) on 16 vCPUs (AMD EPYC), summing to 14 min.", "r²SCAN relaxation in a fixed cell, 9 runs (50 atoms, 18 k-points): from 30 s (3 steps) to 65 s (5 steps) on 16 vCPUs, summing to 6.8 min.", "Together these used 5.7 vCPU-hours.", "Its runs, timed or not, include those on the perfect crystal, but not any shared ones behind its elements' energies and its competing phases."]}}